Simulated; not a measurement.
{"formula": "BaPt2Al5", "space_group": "Immm", "property": "plasma frequency and Fermi velocity", "method": {"name": "r²SCAN", "program": "The DFT code and BoltzTraP2 26.3.1", "known_error": "In our tests on 28 metals, its plasma frequencies missed the measured ones by 13% in the median and were mostly too high, most of all in the magnets Fe and FeSn, at 1.7 and 2.6 times the measured."}, "notes": ["BoltzTraP2 interpolated the bands from 560 irreducible k-points. The sums over the Fermi surface are at 300 K, without spin–orbit coupling. The plasma frequency is Drude's, unscreened. All electrons are taken to have one mean free path λ, which isn't calculated. Correlations that make electrons heavier are left out."], "values": {"plasma_frequency_eV": 4.69, "rms_fermi_velocity_1e5_m_per_s": 7.73, "resistivity_times_mean_free_path_1e-16_ohm_m2": 18.7, "lowest_plasma_frequency_eV": 3.81, "highest_plasma_frequency_eV": 5.72, "resistivity_times_mean_free_path_along_best_axis_1e-16_ohm_m2": 13.0, "resistivity_times_mean_free_path_along_worst_axis_1e-16_ohm_m2": 26.3}, "structure": {"cell": {"a": 4.209, "b": 7.301, "c": 10.401}, "sites": [["Ba", "2a", 0, 0, 0], ["Pt", "4j", 0.5, 0, 0.2713], ["Al", "2d", 0.5, 0, 0.5], ["Al", "8l", 0, 0.1888, 0.3355]], "relaxed_in": "r²SCAN", "starting_structure": "a calculated one from the Open Quantum Materials Database"}, "ground_state": {"method": "r²SCAN", "program": "dft", "energy_above_hull_meV_per_atom": 0, "magnetic_order": "none"}, "notes_on_the_results": {"notes": ["The plasma frequency is 5.72 eV along a, 4.34 along c and 3.81 along b, with a root mean square of 4.69. On their own k-mesh, these sums have 0.28 states per eV and atom at the Fermi level.", "The resistivity times λ is 13.0 × 10⁻¹⁶ Ω m² along a, 22.0 along c and 26.3 along b, with a harmonic mean of 18.7."]}, "run_times": {"this_property": ["r²SCAN single point with band energies (8 atoms, 288 k-points, bands at 98 k-points): 15 s on 4 vCPUs (AMD EPYC).", "r²SCAN single point with band energies, 4 runs (8 atoms, 288 k-points): from 10 s (bands at 244 k-points) to 16 s (bands at 560 k-points) on 16 vCPUs (AMD EPYC), summing to 51 s.", "BoltzTraP2, band interpolation and Boltzmann transport, 3 runs (8 atoms, 5 bands): from 8 s (98 irreducible k-points) to 10 s (560 irreducible k-points) on 4 vCPUs (AMD EPYC), summing to 27 s.", "Together these used 16 vCPU-minutes."]}}